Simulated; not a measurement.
{"formula": "Ni8CuB2", "space_group": "C2/m", "property": "plasma frequency and Fermi velocity", "method": {"name": "r²SCAN", "program": "The DFT code and BoltzTraP2 26.3.1", "known_error": "In our tests on 28 metals, its plasma frequencies missed the measured ones by 13% in the median and were mostly too high, most of all in the magnets Fe and FeSn, at 1.7 and 2.6 times the measured."}, "notes": ["BoltzTraP2 interpolated the bands from 4181 irreducible k-points. The sums over the Fermi surface are at 300 K, without spin–orbit coupling. The plasma frequency is Drude's, unscreened. All electrons are taken to have one mean free path λ, which isn't calculated. Correlations that make electrons heavier are left out.", "These are the figures of the magnetic order that is given, and can change much with that order."], "caution": "The crystal's structure or ground state is in some doubt; see the notes after the results.", "structure": {"cell": {"a": 6.249, "b": 9.206, "c": 3.893, "beta": 104.94}, "sites": [["Ni", "4g", 0, 0.2534, 0], ["Ni", "4i", 0.3933, 0, 0.2022], ["Ni", "8j", 0.2007, 0.1296, 0.5885], ["Cu", "2a", 0, 0, 0], ["B", "4h", 0, 0.3155, 0.5]], "relaxed_in": "r²SCAN", "starting_structure": "a calculated one from the Alexandria database"}, "values": {"plasma_frequency_eV": 3.27, "rms_fermi_velocity_1e5_m_per_s": 2.02, "resistivity_times_mean_free_path_1e-16_ohm_m2": 11.2, "lowest_plasma_frequency_eV": 2.94, "highest_plasma_frequency_eV": 3.48, "resistivity_times_mean_free_path_along_best_axis_1e-16_ohm_m2": 10.3, "resistivity_times_mean_free_path_along_worst_axis_1e-16_ohm_m2": 12.5, "spin_polarisation_of_current_percent": 25}, "ground_state": {"method": "r²SCAN", "program": "dft", "energy_above_hull_meV_per_atom": 107, "magnetic_order": "ferromagnetic", "kind_of_order_is_decided_in_this_method": false}, "notes_on_the_results": {"notes": ["The plasma frequency is 3.48 eV at 22° from [10−1], 3.35 along b and 2.94 at 5° from [101], with a root mean square of 3.27.", "The resistivity times λ is 10.3 × 10⁻¹⁶ Ω m² at 22° from [10−1], 11.2 along b and 12.5 at 5° from [101], with a harmonic mean of 11.2.", "The mean plasma frequency is 2.58 eV for the majority spin and 2.00 eV for the minority spin, which add in squares. In these sums the two spins have 0.27 and 0.71 states per eV and atom, with root-mean-square velocities of 3.03 and 1.46 × 10⁵ m/s. With one relaxation time, the current's spin polarisation is 25%, in favour of the majority spin.", "The remaining notes are on the crystal's structure and ground state.", "The magnetic order is undecided, since the lowest states are too close to rank with confidence. DFT often gives a metal weak moments that the real one lacks, so this one's may not be real."]}, "run_times": {"this_property": ["r²SCAN single point with band energies, 20 runs (11 atoms, 896 k-points, spin-polarised): from 48 s (bands at 192 k-points) to 1.7 min (bands at 295 k-points) on 16 vCPUs (Intel Xeon), summing to 24 min.", "BoltzTraP2, band interpolation and Boltzmann transport, 3 runs (11 atoms, 20 bands): from 9 s (192 irreducible k-points) to 17 s (1,486 irreducible k-points) on 4 vCPUs (Intel Xeon), summing to 37 s.", "BoltzTraP2, band interpolation and Boltzmann transport (11 atoms, 20 bands, 4,181 irreducible k-points): 44 s on 32 vCPUs (AMD EPYC).", "Together these used 6.8 vCPU-hours."]}}